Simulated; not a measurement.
{"formula": "PbCu2O2", "space_group": "C2/c", "property": "relaxed structure and ground state", "method": {"name": "PBEsol", "program": "VASP 6.6.1", "in_general": "The crystal is relaxed with density functional theory in VASP, a plane-wave PAW code, using PBEsol, a GGA functional, with spin. DFT starts from a learned potential's guess (PET-MAD or PET-OMat) where that lies near the starting structure, and from the starting structure too where the guess goes far. A few collinear magnetic orders are tried wherever a moment survives, and the relaxation keeps the starting symmetry unless such an order lowers it. All this is at 0 K, for perfectly ordered crystals, without zero-point energy, spin–orbit coupling, a Hubbard U or long-range dispersion forces. VASP gives the energies, forces and stresses, and our own optimiser moves the atoms and the cell, with the stress corrected for the finite cutoff.", "caveats": ["Spin–orbit coupling, which is left out, may narrow or close this gap. In our tests on 186 insulators with lead, pooled over methods from PBE and r²SCAN to hybrids and G₀W₀, it took 0.3 eV off the gap in the median, and up to 1.4."]}, "structure": {"cell": {"a": 8.082, "b": 8.193, "c": 6.046, "beta": 133}, "sites": [["Pb", "4e", 0, 0.3836, 0.25], ["Cu", "4a", 0, 0, 0], ["Cu", "4c", 0.25, 0.25, 0], ["O", "8f", 0.1751, 0.1815, 0.2118]], "relaxed_in": "PBEsol", "starting_structure": "a measured one from the Crystallography Open Database", "before_relaxation": {"space_group": "C2/c", "cell": {"a": 8.222, "b": 8.289, "c": 6.015, "beta": 132.62}, "sites": [["Pb", "4e", 0, 0.3725, 0.25], ["Cu", "4a", 0, 0, 0], ["Cu", "4c", 0.25, 0.25, 0], ["O", "8f", 0.1708, 0.1833, 0.2101]]}}, "values": {"volume_Å3_per_atom": 14.64, "density_g_per_cm3": 8.31, "formation_energy_eV_per_atom": -0.69, "band_gap_eV": 0.46, "least_direct_gap_eV": 0.71, "magnetic_order": "none"}, "measured": ["Measured at an unlisted temperature: a = 8.222 Å, b = 8.289 Å, c = 6.015 Å and β = 132.62° (Szillat and Teske, Zeitschrift für anorganische und allgemeine Chemie 620, 1307, 1994; COD 1535315). The relaxed volume is 2.9% smaller. In the measured cell, the relaxed fractional coordinates put every atom within 0.10 Å of its measured place."], "notes_on_the_results": {"notes": ["Relaxed PbCu₂O₂: space group C2/c, 10 atoms in the primitive cell, 14.64 Å³ per atom, 8.31 g/cm³", "Neighbours: Pb has 4 O (2 at 2.29 and 2 at 2.47 Å) [PbO₄, all to one side, with angles of 79, 83, 87 and 155°]. Cu1 has 2 O at 1.84 Å (180° apart) and 2 Cu at 2.88 Å. Cu2 has 2 O at 1.84 Å (180° apart) and 2 Cu at 2.88 Å. O has 2 Cu at 1.84 Å (103° apart) and 2 Pb at 2.29 and 2.47 Å. The shortest Pb–Cu distance is 3.35 Å and Pb–Pb 3.57 Å.", "Formation energy: −0.690 eV per atom, from fcc Pb (space group Fm-3m), fcc Cu (space group Fm-3m) and O₂ molecules.", "Magnetism: no moments survive from a start with parallel spins.", "Band gap (PBEsol): 0.46 eV, indirect, from a point near k = (0.26, 0, −0.43) to the zone-boundary point k = (0, 1, 0). The least direct gap is 0.71 eV, at the zone-boundary point k = (0, 1, 0). Spin–orbit coupling, which is left out, may narrow or close this gap. In our tests on 186 insulators with lead, pooled over methods from PBE and r²SCAN to hybrids and G₀W₀, it took 0.3 eV off the gap in the median, and up to 1.4. Here k is in the reciprocal axes of the conventional cell."]}, "run_times": {"this_calculation": ["VASP, PBEsol single point, 2 runs (10 atoms): 74 s (128 k-points) and 79 s (32 k-points, spin-polarised, light settings) on 16 vCPUs.", "The learned potential PET-OMat, finite-difference Hessian to precondition DFT's relaxation (10 atoms): 9 s on 4 vCPUs (AMD EPYC).", "VASP, PBEsol relaxation (10 atoms, 4×4×4 k-mesh, 4 steps): 2.2 min on 16 vCPUs (Intel Xeon).", "VASP, PBEsol single point with band energies (10 atoms, 128 k-points, bands at 316 k-points): 4.5 min on 16 vCPUs (AMD EPYC).", "Together these used 2.5 vCPU-hours."]}}